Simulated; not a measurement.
{"formula": "Fr2AmO2F4", "space_group": "C2/m", "property": "relaxed structure and formation energy", "method": {"name": "r²SCAN", "program": "dft", "known_error": "On compounds of Pa to Cm in our tests, with or without rVV10, it missed over 50 measured formation enthalpies by 0.07 to 0.08 eV per atom and 147 volumes by 2.2% on average."}, "notes": ["DFT took every step of the relaxation. No distortion of lower symmetry was looked for, except any that an order of spins or orbitals brings, so the crystal may be unstable against one.", "The values with spin–orbit coupling rest on a further run, with no atom moved and the spins started along c. All the others leave it out. With Pa to Cm we haven't tested the coupling's effect on the formation energy against measurement, and it can differ much between functionals and between programs.", "The hull is built from a list of measured and predicted phases of these elements, in the same method. Most of those were relaxed by a learned potential and then loosely by DFT, which in a few left the potential's cell as it was.", "The density takes Am's mass number as 243.", "Our list of phases has no other structure of this formula, so none was compared.", "Nearly all the compounds of Am and Fr from which the hull is built are copies of like elements' compounds, so a missing competing phase is likelier than usual.", "A partly filled 5f shell has several states in r²SCAN, and a calculation can end in one that is up to 0.1 eV per atom above the lowest, with another gap and another ranking of the magnetic orders. In our tests against measurement, r²SCAN bound trivalent americium too weakly, by about 0.8 eV for each Am atom, and tetravalent by 0.4. So it can make americium divalent where it really isn't.", "The moments on americium are the spins alone, without the orbital moment. In trivalent americium, the usual kind, the orbital moment cancels the spin, so americium may really have no moment.", "Francium and americium have no stable isotopes, so this crystal is radioactive.", "With spin–orbit coupling a gap in r²SCAN is usually too narrow, so it needn't be nearer the real one than the gap without.", "r²SCAN can choose the wrong magnetic order, or give one to a crystal that really has none."], "caution": "Some of these results are doubtful; see the notes after them.", "values": {"formation_energy_eV_per_atom": -2.828, "energy_above_hull_meV_per_atom": 0, "band_gap_eV": 1.78, "gap_is_direct": false, "least_direct_gap_eV": 1.8, "density_g_per_cm3": 6.9, "volume_Å3_per_atom": 21.3, "magnetic_order": "ferromagnetic", "kind_of_order_is_decided_in_this_method": false, "net_moment_μB_per_formula_unit": 3.0, "formation_energy_with_spin_orbit_eV_per_atom": -2.9, "band_gap_with_spin_orbit_eV": 1.61, "dimensions_of_bonding": 3, "is_polar": false, "nearest_neighbours_Å": {"Am–O": 1.76, "Am–F": 2.21, "Fr–F": 3.13}, "neighbours": {"Fr": "8 F (2 at 3.13, 2 at 3.18 and 4 at 3.31 Å) and 4 O (1 at 3.41, 2 at 3.48 and 1 at 3.64 Å) [distorted FrF₈O₄ anticuboctahedron]", "Am": "2 O at 1.76 Å (180° apart) and 4 F at 2.21 Å [AmO₂F₄ octahedron, uneven bonds, angles 82 to 98°]", "O": "1 Am at 1.76 Å and 4 Fr (1 at 3.41, 2 at 3.48 and 1 at 3.64 Å)", "F": "1 Am at 2.21 Å and 4 Fr (1 at 3.13, 1 at 3.18 and 2 at 3.31 Å)"}, "lowest_mixture_of_other_formulas": [{"formula": "Fr3AmF7", "space_group": "Cm", "share_of_atoms": 0.611, "formation_energy_eV_per_atom": -3.241, "structure_is_by_analogy": true}, {"formula": "AmO2", "space_group": "Fm-3m", "share_of_atoms": 0.167, "formation_energy_eV_per_atom": -3.092}, {"formula": "O2", "space_group": "C2/m", "share_of_atoms": 0.111, "formation_energy_eV_per_atom": -0.028, "structure_is_from": "the Materials Project"}, {"formula": "FrF", "space_group": "Fm-3m", "share_of_atoms": 0.111, "formation_energy_eV_per_atom": -2.761, "structure_is_by_analogy": true}], "energy_above_that_mixture_meV_per_atom": -23}, "structure": {"cell": {"a": 11.177, "b": 6.861, "c": 5, "beta": 90.37}, "sites": [["Fr", "4i", 0.3411, 0, 0.7019], ["Am", "2a", 0, 0, 0], ["O", "4i", 0.1189, 0, 0.2314], ["F", "8j", 0.089, 0.2429, 0.7911]], "relaxed_in": "r²SCAN", "before_relaxation": {"source": "a guess, made by putting other elements into another crystal's structure, with its cell estimated from like compounds, by learned potentials and a fit to DFT's volumes", "left_out_as_compressed": true, "compared_with": "the relaxed cell, which is over 3% larger"}}, "notes_on_the_results": {"notes": ["The lowest orders that were compared lie within 1 meV per magnetic atom of each other, so in this method the crystal would order only below about 10 K, if at all, unless other pairs of spins couple more strongly.", "The formation energy is relative to bcc Fr (a calculated form, as the solid has never been made), distorted double hcp Am (antiferromagnetic in r²SCAN, unlike the real metal), O₂ molecules and F₂ molecules.", "The relaxed crystal is itself among the listed phases, one built by analogy with a form of Cs₂UO₂F₄.", "The magnetic order is undecided, since the lowest states are too close to rank with confidence.", "The band gap is indirect, from the zone-boundary point k = (1, 0, −0.5) to the zone-boundary point k = (0, 0, 0.5). Both edges of the gap belong to the majority spin. The least direct gap within one spin lies at the zone-boundary point k = (0, 0, 0.5). r²SCAN puts the filled 5f levels of americium too high and the empty ones too low, so the real gap may be much wider than r²SCAN's, as it was by 1.5 to 2 eV in our tests of three dioxides. Here k is in the reciprocal axes of the conventional cell."]}, "run_times": {"relaxation_and_ground_state": ["r²SCAN single point, 9 runs: from 14 s (9 atoms, 48 k-points, light settings) to 72 s (18 atoms, 24 k-points, spin-polarised, light settings) on 4 vCPUs (Intel Xeon), summing to 4.6 min.", "r²SCAN single point, 11 runs (spin-polarised): from 14 s (18 atoms, 30 k-points, light settings) to 1.9 min (18 atoms, 120 k-points) on 16 vCPUs (Intel Xeon), summing to 6.3 min.", "r²SCAN relaxation (9 atoms, 50 k-points, spin-polarised, 7 steps): 52 s on 16 vCPUs (Intel Xeon).", "r²SCAN single point with band energies, 2 runs (9 atoms, 240 k-points, spin-polarised): 36 s (bands at 10 k-points) and 41 s (bands at 102 k-points) on 16 vCPUs (Intel Xeon).", "r²SCAN single point with band energies (9 atoms, 30 k-points, bands at 15 k-points, spin-polarised): 34 s on 4 vCPUs (Intel Xeon).", "r²SCAN+SOC single point with band energies, 2 runs (9 atoms, 30 k-points): 83 s (bands at 15 k-points) and 3.8 min (with a search for the band edges over many further k-points) on 16 vCPUs (Intel Xeon).", "Together these used 4.0 vCPU-hours."]}}